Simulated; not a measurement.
{"formula": "La3FeBi", "space_group": "Pm-3m", "property": "magnetic ground state among collinear orders", "method": {"name": "r²SCAN+rVV10", "program": "dft", "known_error": "On metals of V to Ni other than oxides and halides in our tests, it told rightly whether a magnet has a net moment or is an antiferromagnet in 82 of 96, made strong magnets' net moments 14% too large on average, and gave moments to 13 of 22 that have no magnetic order. Its competing phases and elements may have used any of our builds. Put on one zero, their energies agreed within 0.13 meV per atom in nine of ten, but about one magnetic run in fifty ended in another state."}, "notes": ["The values leave out spin–orbit coupling.", "r²SCAN puts the magnetic metals Cr, Fe and Co too low in energy beside many of their compounds, so one that has been made can seem unstable, most of all where that element is among its competing phases."], "values": {"magnetic_order": "none", "kind_of_order_is_decided_in_this_method": true, "net_moment_μB_per_formula_unit": 0.0}, "structure": {"cell": {"a": 5.23}, "sites": [["La", "3c", 0, 0.5, 0.5], ["Fe", "1b", 0.5, 0.5, 0.5], ["Bi", "1a", 0, 0, 0]], "relaxed_in": "r²SCAN+rVV10", "starting_structure": "a calculated one from the Alexandria database"}, "ground_state": {"method": "r²SCAN+rVV10", "program": "dft", "energy_above_hull_meV_per_atom": 138}, "notes_on_the_results": {"notes": ["No lower state came from starting with parallel or opposed spins."]}}